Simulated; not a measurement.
{"formula": "SrNi4GeP2", "space_group": "P4/mmm", "property": "Bader charges", "method": {"name": "r²SCAN, with Bader's analysis of the density", "program": "our DFT code", "known_error": "In our tests on over 100 crystals, our DFT code's and VASP's mean charges of an element differed by 0.01 e in the median, and by about 0.3 e at most, in perchlorates, where our DFT code's match a calculation with all the electrons."}, "notes": ["A Bader charge is not an oxidation state: in a salt it's usually smaller, and in an alloy it also counts how the atoms share the space.", "Our own script averages the atoms' charges, and gives any maximum of the density on a bond between two like atoms of a non-metal or metalloid to those atoms.", "Electrons between the atoms, as in an electride, count as an atom's unless the density has a maximum there."], "values": {"mean_charges_e": {"Sr": 1.44, "Ni": 0.03, "Ge": 0.08, "P": -0.83}, "mean_basin_volumes_Å3": {"Sr": 18.2, "Ni": 12.5, "Ge": 14.4, "P": 20.9}}, "structure": {"cell": {"a": 3.771, "c": 8.749}, "sites": [["Sr", "1a", 0, 0, 0], ["Ni", "4i", 0, 0.5, 0.3349], ["Ge", "1b", 0, 0, 0.5], ["P", "2h", 0.5, 0.5, 0.2047]], "relaxed_in": "r²SCAN", "starting_structure": "a calculated one from the Alexandria database"}, "ground_state": {"method": "r²SCAN", "program": "our DFT code", "energy_above_hull_meV_per_atom": 78, "magnetic_order": "none"}, "run_times": {"this_property": ["Our DFT code, r²SCAN single point with Bader charges (8 atoms, 726 k-points): 18 s on 4 vCPUs (AMD EPYC)."]}}